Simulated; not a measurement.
{"formula": "Cs2LiMnS4", "space_group": "Fddd", "property": "electric field gradients and quadrupole couplings", "method": {"name": "r²SCAN+rVV10", "program": "dft", "known_error": "In our tests on 74 crystals, none a known magnet or with a U, 83 quadrupole couplings lay typically 10% from the measured ones, but small ones can be far off, and in four salts with nearly degenerate d orbitals Fe's Mössbauer splittings were mostly 1.6 to 3 times too large."}, "notes": ["The gradients are for atoms at rest. Vzz is the tensor's principal value of largest size. A coupling is the size of eQVzz/h, for the isotope's tabulated quadrupole moment Q (Stone, IAEA, INDC(NDS)-0833, 2021).", "The gradients are those of the magnetic state, whose order, uneven filling of the orbitals or slight distortion can give a site a gradient or an asymmetry that the structure's symmetry forbids. Where it makes a site's atoms differ, the largest is given. An NQR line leaves out the hyperfine field of that order, which would split it.", "The remaining notes are on the crystal's structure and ground state.", "Without a U, the gap in r²SCAN+rVV10 of a compound with moments on an open d shell can be several times too narrow.", "r²SCAN+rVV10 can choose the wrong magnetic order, or give one to a crystal that really has none."], "caution": "Some of these results are doubtful; see the notes after them.", "values": {"sites": {"Cs": {"Vzz_1e21_V_per_m2": 9.11, "asymmetry": 0.87, "isotope": "133Cs", "quadrupole_coupling_size_MHz": 0.756, "highest_NQR_line_MHz": 0.149}, "Li": {"Vzz_1e21_V_per_m2": -0.051, "asymmetry": 0.1, "isotope": "7Li", "quadrupole_coupling_size_MHz": 0.049, "highest_NQR_line_MHz": 0.025}, "Mn": {"Vzz_1e21_V_per_m2": -0.69, "asymmetry": 0.28, "Vzz_axis": "along a", "isotope": "55Mn", "quadrupole_coupling_size_MHz": 5.54, "highest_NQR_line_MHz": 1.64}, "S": {"Vzz_1e21_V_per_m2": 8.41, "asymmetry": 0.03, "isotope": "33S", "quadrupole_coupling_size_MHz": 14.1, "highest_NQR_line_MHz": 7.06}}}, "structure": {"origin_choice": 2, "cell": {"a": 5.759, "b": 13.373, "c": 24.083}, "sites": [["Cs", "16g", 0.125, 0.125, 0.3007], ["Li", "8a", 0.125, 0.125, 0.125], ["Mn", "8b", 0.125, 0.125, 0.625], ["S", "32h", 0.0895, 0.2846, 0.825]], "relaxed_in": "r²SCAN+rVV10", "starting_structure": "a calculated one from the Alexandria database"}, "ground_state": {"method": "r²SCAN+rVV10", "program": "dft", "energy_above_hull_meV_per_atom": 92, "magnetic_order": "antiferromagnetic"}, "notes_on_the_results": {"notes": ["By Löwdin's projections, Mn's d orbitals hold 5.58 electrons, and dxy + dx²−y² − (dxz + dyz)/2 − dz² is −0.03, with z along the axis of Vzz. These counts move charge from anions to cations, so they compare only between sites with like neighbours, and to about 0.03 electron. A positive imbalance makes Vzz more positive, but uneven p orbitals, which aren't counted, often outweigh it.", "Where the asymmetry is near 1, Vzz's sign and axis say little."]}, "run_times": {"this_property": ["r²SCAN+rVV10 single point with electric field gradients (32 atoms, 60 k-points, spin-polarised): 2.6 min on 16 vCPUs (Intel Xeon).", "r²SCAN+rVV10 single point (32 atoms, 60 k-points, spin-polarised): 5.3 min on 16 vCPUs (Intel Xeon).", "Together these used 2.1 vCPU-hours."]}}